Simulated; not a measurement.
{"formula": "Y5AgAu2", "space_group": "I4/mcm", "property": "Bader charges", "method": {"name": "r²SCAN, with Bader's analysis of the density", "program": "our DFT code", "known_error": "In our tests on over 100 crystals, our DFT code's and VASP's mean charges of an element differed by 0.01 e in the median, and by about 0.3 e at most, in perchlorates, where our DFT code's match a calculation with all the electrons."}, "notes": ["Sites are numbered by element in the order of the structure's list, and are given only where an element's atoms differ by 0.05 e or more.", "A Bader charge is not an oxidation state: in a salt it's usually smaller, and in an alloy it also counts how the atoms share the space.", "Our own script averages the atoms' charges, and gives any maximum of the density on a bond between two like atoms of a non-metal or metalloid to those atoms.", "Electrons between the atoms, as in an electride, count as an atom's unless the density has a maximum there.", "The values leave out spin–orbit coupling."], "caution": "The crystal's structure or ground state is in some doubt; see the notes after the results.", "values": {"mean_charges_e": {"Y": 1.43, "Ag": -2.14, "Au": -2.45}, "charges_of_unlike_sites_e": {"Y1": 1.53, "Y2": 1.41}, "mean_basin_volumes_Å3": {"Y": 19.4, "Ag": 39.8, "Au": 35.9}, "electrons_outside_the_atoms_per_formula_unit": 0.13}, "structure": {"cell": {"a": 8.112, "c": 12.763}, "sites": [["Y", "4c", 0, 0, 0], ["Y", "16l", 0.1595, 0.6595, 0.1417], ["Ag", "4a", 0, 0, 0.25], ["Au", "8h", 0.3652, 0.8652, 0]], "relaxed_in": "r²SCAN", "starting_structure": "a calculated one from the Alexandria database"}, "ground_state": {"method": "r²SCAN", "program": "our DFT code", "energy_above_hull_meV_per_atom": 65, "magnetic_order": "ferromagnetic"}, "notes_on_the_results": {"notes": ["The density has maxima away from the nuclei, whose 0.13 electrons per formula unit belong to no atom.", "The remaining notes are on the crystal's structure and ground state.", "DFT often gives a metal weak moments that the real one lacks, so this one's may not be real."]}, "run_times": {"this_property": ["Our DFT code, r²SCAN single point with Bader charges (16 atoms, 6×6×6 k-mesh, spin-polarised): 60 s on 16 vCPUs (Intel Xeon)."]}}